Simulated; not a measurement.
{"formula": "CsY(SeO3)2", "space_group": "Pa-3", "property": "Bader charges", "method": {"name": "r²SCAN, with Bader's analysis of the density", "program": "our DFT code", "known_error": "In our tests on over 100 crystals, our DFT code's and VASP's mean charges of an element differed by 0.01 e in the median, and by about 0.3 e at most, in perchlorates, where our DFT code's match a calculation with all the electrons."}, "notes": ["A Bader charge is not an oxidation state: in a salt it's usually smaller, and in an alloy it also counts how the atoms share the space.", "Our own script averages the atoms' charges, and gives any maximum of the density on a bond between two like atoms of a non-metal or metalloid to those atoms.", "The remaining notes are on the crystal's structure and ground state.", "The gap in r²SCAN is typically 20 to 30% too narrow, by our tests."], "structure": {"cell": {"a": 8.857}, "sites": [["Cs", "4a", 0, 0, 0], ["Y", "4b", 0.5, 0.5, 0.5], ["Se", "8c", 0.2379, 0.2379, 0.2379], ["O", "24d", 0.0821, 0.1796, 0.6614]], "relaxed_in": "r²SCAN", "starting_structure": "a measured one from the Crystallography Open Database"}, "values": {"mean_charges_e": {"Cs": 0.88, "Y": 2.33, "Se": 2.08, "O": -1.23}, "mean_basin_volumes_Å3": {"Cs": 33.7, "Y": 12.7, "Se": 15.1, "O": 16.2}}, "ground_state": {"method": "r²SCAN", "program": "our DFT code", "energy_above_hull_meV_per_atom": 0, "magnetic_order": "none"}, "run_times": {"this_property": ["Our DFT code, r²SCAN single point with Bader charges (40 atoms, 54 k-points): 16 s on 16 vCPUs (AMD EPYC)."]}}